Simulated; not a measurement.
{"formula": "BaNb2O6", "space_group": "C222_1", "property": "quasiparticle band gap", "method": {"name": "G₀W₀ from r²SCAN, without phonons or spin–orbit coupling, but for the values that name the coupling", "program": "dft", "known_error": "In our tests on 47 oxides of early transition metals, G₀W₀ from r²SCAN was nearly always too wide: by 0.3 eV on average against ten band gaps, and by 1.2 against 37 edges of absorption. With Ti, V or Cr that is probably partly because our basis is incomplete."}, "notes": ["For the gap with spin–orbit coupling, each band edge is moved as the coupling moves it in r²SCAN.", "Excitons absorb light below this gap: by some tens of meV in a covalent semiconductor, by up to several tenths of an eV in an oxide, and by 1 to 4 eV where molecular ions or separate groups, such as NO₂⁻ or VO₄³⁻, hold them.", "The DFT code gives the quasiparticle levels, and our own scripts extrapolate them in plane waves and k-points and interpolate them onto a denser mesh of k-points.", "Coordinates of k are in the reciprocal axes of the conventional cell.", "The remaining notes are on the crystal's structure and ground state.", "A real form can lie above another if it is made at high pressure or temperature. DFT can also misrank two forms, as r²SCAN puts rutile above anatase, and hcp Co above bcc."], "caution": "Some of these results are doubtful; see the notes after them.", "values": {"band_gap_eV": 4.75, "gap_type": "indirect, but nearly direct", "valence_top_at": "Γ", "conduction_bottom_at": "zone-boundary point k = (0, 1, 0)", "least_direct_gap_eV": 4.76, "least_direct_gap_at": "Γ", "numerical_error_eV": 0.07, "quasiparticle_weight_at_valence_top": 0.74, "quasiparticle_weight_at_conduction_bottom": 0.79, "gap_between_the_same_states_in_r²SCAN_eV": 3.48, "gap_between_the_same_states_with_bare_exchange_eV": 13.8, "band_gap_with_spin_orbit_eV": 4.75, "conduction_bottom_with_spin_orbit_at": "zone-boundary point k = (0, 0, 0.5)", "least_direct_gap_with_spin_orbit_eV": 4.76}, "measured": ["Measured: band gap 3.77 eV (powder, diffuse reflectance).", "Measured: band gap 3.84 eV (powder, diffuse reflectance)."], "structure": {"cell": {"a": 7.821, "b": 12.28, "c": 10.34}, "sites": [["Ba", "4b", 0, 0.0735, 0.25], ["Ba", "4b", 0, 0.6304, 0.25], ["Nb", "8c", 0.2284, 0.3617, 0.0722], ["Nb", "8c", 0.2318, 0.1431, 0.9228], ["O", "4a", 0.1979, 0, 0], ["O", "4a", 0.8089, 0, 0], ["O", "8c", -0.0003, 0.3799, 0.4649], ["O", "8c", -0.0021, 0.1589, 0.6146], ["O", "8c", 0.2197, 0.201, 0.3914], ["O", "8c", 0.2147, 0.4189, 0.25], ["O", "8c", 0.2191, 0.2035, 0.1078]], "relaxed_in": "r²SCAN", "starting_structure": "a measured one from the Crystallography Open Database"}, "ground_state": {"method": "r²SCAN", "program": "dft", "energy_above_hull_meV_per_atom": 7, "band_gap_eV": 3.45, "magnetic_order": "none"}, "notes_on_the_results": {"notes": ["Other k-points, in another valley or along a flat band, lie so near an edge in energy that whether the gap is direct is too close to tell. Taken at face value, the valence band is 0.02 eV lower at a point near k = (0, 0.5, 0) than at Γ, and the conduction band is 0.01 eV higher at the zone-boundary point k = (0, 0, 0.5) than at the zone-boundary point k = (0, 1, 0).", "In r²SCAN the conduction-band bottom is at the zone-boundary point k = (0, 0, 0.5), where G₀W₀'s band is too near its own bottom to tell which is lower.", "On 16 k-points, with the screening and the empty bands cut off at 100 eV, G₀W₀'s gap is an unconverged 4.55 eV. Extrapolating the mesh, from 8 and 16 points, changes that by 0.00 eV. Extrapolating the basis, by runs with harder PAW files and cutoffs of up to 260 eV on a coarser mesh, and by a remainder that is fitted to higher cutoffs in small cells, changes it by +0.20 eV. The numerical error is about ±0.07 eV, mostly from the basis.", "Spin–orbit coupling changes r²SCAN's gap by under 0.02 eV.", "The remaining notes are on the crystal's structure and ground state.", "The crystal lies 7 meV per atom above another structure of this formula, a measured one (COD 1534920) in space group P2_1/c."]}, "run_times": {"this_property": ["G₀W₀@r²SCAN quasiparticle energies with their ground state, 2 runs (36 atoms): 93 s (2 k-points, 2,534 bands, 165 eV screening cutoff) and 1.9 min (8 k-points, 1,271 bands, 100 eV screening cutoff) on 16 vCPUs (AMD EPYC).", "G₀W₀@r²SCAN quasiparticle energies with their ground state, 2 runs (36 atoms): 90 s (16 k-points, 1,271 bands, 100 eV screening cutoff) and 3.6 min (2 k-points, 4,871 bands, 260 eV screening cutoff) on 60 vCPUs (Intel Xeon).", "G₀W₀@r²SCAN quasiparticle energies with their ground state, 2 runs (36 atoms, 2 k-points): 58 s (1,271 bands, 100 eV screening cutoff) and 99 s (1,357 bands, 105 eV screening cutoff) on 4 vCPUs (AMD EPYC).", "r²SCAN single point with band energies, 2 runs (36 atoms, 24 k-points): 25 s (bands at 5 k-points) and 31 s (bands at 3 k-points) on 4 vCPUs (AMD EPYC).", "r²SCAN+SOC single point with band energies (36 atoms, 24 k-points, with a search for the band edges over many further k-points): 62 s on 16 vCPUs (AMD EPYC).", "Together these used 6.6 vCPU-hours."]}}